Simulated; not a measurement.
{"formula": "Ti6IrAu", "space_group": "Pm-3", "property": "relaxed structure and formation energy", "method": {"name": "r²SCAN", "program": "our DFT code", "known_error": "On alloys and other crystals with few anions or none in our tests, it missed measured formation enthalpies by 0.05 eV per atom and volumes by 1.5% on average. Its competing phases and elements may have used any of our builds. Put on one zero, their energies agreed within 0.13 meV per atom in nine of ten, but about one magnetic run in fifty ended in another state."}, "notes": ["A learned potential took the relaxation's first steps, and DFT finished it. No distortion of lower symmetry was looked for, except any that an order of spins or orbitals brings, so the crystal may be unstable against one.", "The values with spin–orbit coupling rest on a further run, with no atom moved and the spins started along c. All the others leave it out. In our tests on six compounds, our DFT code and VASP differed by 0.01 eV per atom on average in the coupling's effect on the formation energy.", "The hull is built from a list of measured and predicted phases of these elements, in the same method. Most of those were relaxed by a learned potential and then loosely by DFT, which in a few left the potential's cell as it was.", "In our tests the cohesive energies of 22 transition metals missed by 0.4 eV per atom on average, and a compound carries its elements' errors in proportion.", "The states at the Fermi level are averaged over about 0.1 eV.", "The formation energy is relative to ω-Ti (lower in r²SCAN than its usual form), fcc Ir and fcc Au.", "Our list of phases has no other structure of this formula, so none was compared."], "caution": "Some of these results are doubtful; see the notes after them.", "structure": {"cell": {"a": 5.05}, "sites": [["Ti", "6f", 0.2467, 0, 0.5], ["Ir", "1a", 0, 0, 0], ["Au", "1b", 0.5, 0.5, 0.5]], "relaxed_in": "r²SCAN", "before_relaxation": {"source": "a calculated one, made by putting other elements into a structure from the Materials Project or the Crystallography Open Database and relaxing it with the learned potential PET-OMat", "space_group": "Pm-3", "cell": {"a": 5.056}, "sites": [["Ti", "6f", 0.245, 0, 0.5], ["Ir", "1a", 0, 0, 0], ["Au", "1b", 0.5, 0.5, 0.5]]}}, "values": {"formation_energy_eV_per_atom": -0.498, "energy_above_hull_meV_per_atom": 3, "cohesive_energy_eV_per_atom": 5.33, "band_gap_eV": 0.0, "states_at_fermi_level_per_eV_per_atom": 0.73, "unenhanced_sommerfeld_coefficient_mJ_per_K2_per_mol_of_atoms": 1.72, "density_g_per_cm3": 8.72, "volume_Å3_per_atom": 16.1, "magnetic_order": "ferrimagnetic", "kind_of_order_is_decided_in_this_method": false, "net_moment_μB_per_formula_unit": 0.97, "formation_energy_with_spin_orbit_eV_per_atom": -0.52, "band_gap_with_spin_orbit_eV": 0.0, "states_at_fermi_level_with_spin_orbit_per_eV_per_atom": 0.74, "dimensions_of_bonding": 3, "is_polar": false, "nearest_neighbours_Å": {"Ti–Ti": 2.49, "Ti–Ir": 2.82, "Ti–Au": 2.83}, "neighbours": {"Ti": "10 Ti (1 at 2.49, 1 at 2.56 and 8 at 3.09 Å), 2 Ir at 2.82 Å and 2 Au at 2.83 Å", "Ir": "12 Ti at 2.82 Å [icosahedron]", "Au": "12 Ti at 2.83 Å [icosahedron]"}, "lowest_mixture_of_other_formulas": [{"formula": "Ti3Au", "space_group": "Pm-3n", "share_of_atoms": 0.5, "formation_energy_eV_per_atom": -0.387, "structure_is_from": "the Materials Project"}, {"formula": "Ti3Ir", "space_group": "Pm-3n", "share_of_atoms": 0.5, "formation_energy_eV_per_atom": -0.614, "structure_is_from": "the Materials Project"}], "energy_above_that_mixture_meV_per_atom": 3}, "notes_on_the_results": {"notes": ["The relaxed crystal is itself among the listed phases, one from OQMD.", "The magnetic order is undecided, since the lowest states are too close to rank with confidence. DFT often gives a metal weak moments that the real one lacks, so this one's may not be real."]}, "run_times": {"relaxation_and_ground_state": ["The learned potential PET-MAD, first guess at the structure, which DFT may not use (8 atoms): 11 s on 4 vCPUs (AMD EPYC).", "Our DFT code, r²SCAN single point, 11 runs: from 4 s (8 atoms, 250 k-points, light settings) to 3.9 min (16 atoms, 7×7×7 k-mesh, spin-polarised) on 4 vCPUs, summing to 6.6 min.", "Our DFT code, r²SCAN relaxation, 3 runs (spin-polarised): from 18 s (8 atoms, 432 k-points, 5 steps) to 4.2 min (16 atoms, 6×6×6 k-mesh, 6 steps) on 4 vCPUs (Intel Xeon), summing to 6.1 min.", "Our DFT code, r²SCAN relaxation, 3 runs (spin-polarised): from 16 s (16 atoms, 162 k-points, 4 steps) to 44 s (16 atoms, 7×7×7 k-mesh, 2 steps) on 16 vCPUs, summing to 79 s.", "Our DFT code, r²SCAN single point, 5 runs (spin-polarised, light settings): from 49 s to 5.1 min (both of those: 8 atoms, 250 k-points) on 4 vCPUs, summing to 12 min.", "Our DFT code, r²SCAN single point with band energies (8 atoms, 686 k-points, bands at 280 k-points, spin-polarised): 92 s on 4 vCPUs (Intel Xeon Platinum 8259CL).", "Our DFT code, r²SCAN single point with density of states (8 atoms, 128 k-points, 1,024-point k-mesh for the density of states, spin-polarised): 23 s on 4 vCPUs (Intel Xeon 6975P-C).", "Our DFT code, r²SCAN+SOC single point with density of states (8 atoms, 128 k-points, 1,024-point k-mesh for the density of states): 6.7 min on 4 vCPUs (Intel Xeon Platinum 8375C).", "Together these used 2.6 vCPU-hours."]}}